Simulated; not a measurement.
{"formula": "Li4Tm3ScSe8", "space_group": "R-3m", "property": "effective masses", "method": {"name": "r²SCAN without spin–orbit coupling or phonons, as the bare bands' conductivity masses, averaged over each edge's carriers at 300 K", "program": "Our DFT code and BoltzTraP2 26.3.1", "known_error": "We have no test with 4f electrons in the core, and in our tests against HSE06 with spin–orbit coupling, r²SCAN's mean masses were 8% off for the electrons of 12 semiconductors and 13% off for the holes of nine, which were mostly too light."}, "notes": ["A carrier's mass is the harmonic mean over directions.", "The distance to the next band is the least at one k-point, among the states within 0.1 eV of the edge.", "Real 4f levels, which are left out, can lie within the gap, and then take the place of a band edge.", "The calculated cell is nearly 4 copies of a smaller one. That folds the bands, so the next band can be the same one, brought from another wavevector.", "The remaining notes are on the crystal's structure and ground state.", "Tm is calculated as trivalent, with its 4f electrons held in the core, so their moment and levels are left out. Its PAW file is pslibrary's, regenerated with an added f projector that was set by agreement with VASP.", "Tm's empty 4f level may really lie below the conduction band, and narrow the gap.", "The gap in r²SCAN is typically 20 to 30% too narrow, by our tests."], "values": {"electron_mass_mₑ": 0.64, "electron_masses_by_direction_mₑ": {"in the ab plane": 0.58, "along c": 0.83}, "electron_density_of_states_mass_mₑ": 0.88, "effective_density_of_conduction_states_at_300_K_per_cm3": 2.1e+19, "distance_to_the_next_conduction_band_eV": 0.02, "hole_mass_mₑ": 0.78, "hole_masses_by_direction_mₑ": {"in the ab plane": 1.1, "along c": 0.48}, "hole_density_of_states_mass_mₑ": 2.6, "effective_density_of_valence_states_at_300_K_per_cm3": 1.1e+20, "distance_to_the_next_valence_band_eV": 0.0}, "structure": {"cell": {"a": 7.934, "c": 19.357}, "sites": [["Li", "3a", 0, 0, 0], ["Li", "9e", 0.5, 0, 0], ["Tm", "9d", 0.5, 0, 0.5], ["Sc", "3b", 0, 0, 0.5], ["Se", "6c", 0, 0, 0.25], ["Se", "18h", 0.1629, 0.8371, 0.5819]], "relaxed_in": "r²SCAN", "starting_structure": "a calculated one from the Alexandria database"}, "ground_state": {"method": "r²SCAN", "program": "our DFT code", "energy_above_hull_meV_per_atom": 4, "magnetic_order_without_4f_moments": "none"}, "run_times": {"this_property": ["Our DFT code, r²SCAN single point with band energies, 2 runs (16 atoms, 3×3×3 k-mesh): 6 s (bands at 1 k-point) and 9 s (bands at 28 k-points) on 4 vCPUs (AMD EPYC).", "Our DFT code, r²SCAN single point with band energies, 5 runs (16 atoms, 3×3×3 k-mesh): from 10 s (bands at 249 k-points) to 35 s (bands at 320 k-points) on 16 vCPUs, summing to 2.0 min.", "BoltzTraP2, band interpolation and Boltzmann transport (16 atoms, 6 bands, 633 irreducible k-points): 19 s on 4 vCPUs (AMD EPYC).", "Together these used 34 vCPU-minutes."]}}